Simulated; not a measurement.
{"material": "amorphous Ga₀.₇Zr₀.₃O₁.₆₅ on SiGe", "family": "amorphous insulators on silicon, germanium and other cubic channels", "design": {"channel": "SiGe", "host": "Ga", "guest": "Zr", "share": 0.3, "nitrogen": 0}, "what": "one periodic stack of amorphous Ga₀.₇Zr₀.₃O₁.₆₅ and SiGe(001), with two interfaces", "formula": "Ga34Zr15Ge44O97Si44", "method": "A stack is periodic, with two abrupt interfaces on SiGe(001), and has no native oxide, interlayer, hydrogen or fixed charge. The insulator has just enough extra anions to take the electrons of the faces' cut bonds. The channel is an unstrained, ordered cell of eight atoms, and not a random alloy. The insulator was melted and quenched between the faces by the learned potential PET-MAD, with every mass set to 25 u, under restraints that keep the channel whole, its back bonds free of anions, the anions apart and the film unpolarised. Then r²SCAN relaxed it for up to about eight steps at one k-point, with the channel's inner planes held, and lined up the two sides by the potentials at their atoms. The insulator's edges are medians over 6 cells of the glass alone, which PET-MAD quenched and r²SCAN relaxed. They are from PBE0 with 1/ε∞ of exact exchange, in one snapshot of PET-MAD's zero-point and 300 K vibrations. The channel's edges are HSE06's at r²SCAN's lattice, with the valence edge raised as spin–orbit coupling raises r²SCAN's. The code is our DFT code, but for the channel's lattice and spin–orbit shift and the glass's ε∞, which are VASP's.", "check_against_measurements": {"summary": "This method failed its check, against internal photoemission from one group on 12 channels and photoemission from seven groups on silicon. Between channels, a change in the insulator's conduction edge over the channel's valence edge was 0.68 eV off (root mean square), where 0.5 was allowed and predicting no change gives 0.70. A change of insulator was 0.69 eV off for electrons, against 0.64, and 0.87 for holes, against 0.92. Without silica, both were about twice as far off as predicting no change. Against internal photoemission, the conduction edges of insulators other than silica lay 0.5 eV too low on silicon, on average, and 0.5 eV too high on germanium. Barriers for holes were 0.7 eV too high on average, and Al₂O₃'s and HfO₂'s on silicon 0.9 to 2.3 eV too high. Nine of the alloy channels weren't compared, SiGe among them. The channel's gap, which the barrier for electrons subtracts, is unchecked, as are the density, the permittivity and the bonds.", "properties": {}}, "caveats": ["The potential feels no long-range field, and it sets where the ions near the interface end up, and so the interface's dipole. Melting eight pairs again in r²SCAN moved their mean barriers by up to 0.7 eV, and the standard errors leave that out.", "A stack has a gap if r²SCAN gives it over 0.3 eV at its one k-point. The others are averaged in, and the mean is unsound if they are the majority.", "By our own rule, a cell is partly crystallised if its cations' strongest Bragg peak is over half a perfect crystal's. Glassy ones have 0.15 to 0.4 of it, and some lie between.", "The hybrid's gaps of these glasses can miss those of real films by about 2 eV either way. Silica's is 9.9 eV against a measured 8.9 (Afanas'ev and Stesmans, 2000)."], "this_stack": {"electron_barrier_ev": 0.587, "hole_barrier_ev": 3.835, "r2scan_gap_at_one_k_point_ev": 0.899}, "mean_of_all_stacks": {"electron_barrier_ev": 0.588, "hole_barrier_ev": 3.833, "percent_with_a_gap": 100.0}, "partly_crystallised": false, "strongest_bragg_peak_of_the_cations": 0.218, "mean_atom_of_the_channel_faces": {"bonds_to_insulator_anions": 2.062, "bonds_to_insulator_cations": 0.0, "bonds_along_the_face": 0.0, "share_with_under_four_bonds": 0.0}, "largest_force_left_ev_angstrom": 0.138, "quench_ps": 14.7, "structure_from_learned_potential": {"lattice_angstrom": [[11.106, 0.0, 0.0], [0.0, 11.106, 0.0], [0.0, 0.0, 31.826]], "sites_fractional": [["Si", 0.0122, 0.0026, 0.44], ["Ge", 0.2877, 0.2766, 0.4354], ["Si", 0.9828, 0.46, 0.4488], ["Ge", 0.275, 0.7721, 0.4409], ["Si", 0.4867, 0.9715, 0.4317], ["Ge", 0.7683, 0.2536, 0.4363], ["Si", 0.5232, 0.4907, 0.4439], ["Ge", 0.7291, 0.7334, 0.4318], ["Si", 0.1229, 0.3767, 0.3975], ["Ge", 0.3853, 0.1221, 0.3919], ["Si", 0.1261, 0.875, 0.3951], ["Ge", 0.388, 0.6172, 0.3994], ["Si", 0.6255, 0.3712, 0.394], ["Ge", 0.889, 0.1179, 0.3931], ["Si", 0.6171, 0.8683, 0.3871], ["Ge", 0.8941, 0.6178, 0.3991], ["Si", 0.007, 0.251, 0.3505], ["Ge", 0.2458, 0.002, 0.35], ["Si", 0.0057, 0.7484, 0.3516], ["Ge", 0.2474, 0.5047, 0.353], ["Si", 0.5062, 0.2499, 0.3492], ["Ge", 0.749, 0.0016, 0.3496], ["Si", 0.4961, 0.7403, 0.3483], ["Ge", 0.7535, 0.5021, 0.3519], ["Si", 0.1223, 0.125, 0.3053], ["Ge", 0.3778, 0.375, 0.3053], ["Si", 0.1223, 0.625, 0.3053], ["Ge", 0.3778, 0.875, 0.3053], ["Si", 0.6223, 0.125, 0.3053], ["Ge", 0.8778, 0.375, 0.3053], ["Si", 0.6223, 0.625, 0.3053], ["Ge", 0.8778, 0.875, 0.3053], ["Si", 0.0027, 0.0, 0.2617], ["Ge", 0.2472, 0.25, 0.2617], ["Si", 0.0027, 0.5, 0.2617], ["Ge", 0.2472, 0.75, 0.2617], ["Si", 0.5027, 0.0, 0.2617], ["Ge", 0.7472, 0.25, 0.2617], ["Si", 0.5027, 0.5, 0.2617], ["Ge", 0.7472, 0.75, 0.2617], ["Si", 0.1223, 0.375, 0.2181], ["Ge", 0.3778, 0.125, 0.2181], ["Si", 0.1223, 0.875, 0.2181], ["Ge", 0.3778, 0.625, 0.2181], ["Si", 0.6223, 0.375, 0.2181], ["Ge", 0.8778, 0.125, 0.2181], ["Si", 0.6223, 0.875, 0.2181], ["Ge", 0.8778, 0.625, 0.2181], ["Si", 0.0027, 0.25, 0.1745], ["Ge", 0.2472, 0.0, 0.1745], ["Si", 0.0027, 0.75, 0.1745], ["Ge", 0.2472, 0.5, 0.1745], ["Si", 0.5027, 0.25, 0.1745], ["Ge", 0.7472, 0.0, 0.1745], ["Si", 0.5027, 0.75, 0.1745], ["Ge", 0.7472, 0.5, 0.1745], ["Si", 0.1223, 0.125, 0.1309], ["Ge", 0.3778, 0.375, 0.1309], ["Si", 0.1223, 0.625, 0.1309], ["Ge", 0.3778, 0.875, 0.1309], ["Si", 0.6223, 0.125, 0.1309], ["Ge", 0.8778, 0.375, 0.1309], ["Si", 0.6223, 0.625, 0.1309], ["Ge", 0.8778, 0.875, 0.1309], ["Si", 0.9973, 0.0078, 0.0891], ["Ge", 0.2524, 0.246, 0.088], ["Si", 0.0033, 0.4991, 0.087], ["Ge", 0.2503, 0.7471, 0.0854], ["Si", 0.5052, 0.9994, 0.0864], ["Ge", 0.7439, 0.251, 0.0849], ["Si", 0.4956, 0.5052, 0.0857], ["Ge", 0.7504, 0.7442, 0.0877], ["Si", 0.1271, 0.3729, 0.0466], ["Ge", 0.3869, 0.1294, 0.0428], ["Si", 0.1174, 0.8814, 0.0493], ["Ge", 0.3759, 0.6269, 0.0359], ["Si", 0.608, 0.3737, 0.0428], ["Ge", 0.8824, 0.1306, 0.0415], ["Si", 0.6244, 0.8675, 0.0451], ["Ge", 0.8784, 0.6188, 0.0426], ["Si", 0.0298, 0.2402, 0.0011], ["Ge", 0.2336, 0.0168, 0.0054], ["Si", 0.9922, 0.7679, 0.0068], ["Ge", 0.2478, 0.4768, 0.994], ["Si", 0.4721, 0.2752, 0.9952], ["Ge", 0.7697, 0.9762, 0.0024], ["Si", 0.5332, 0.7332, 0.9968], ["Ge", 0.7261, 0.5062, 0.9996], ["O", 0.9892, 0.5207, 0.7676], ["O", 0.3685, 0.1338, 0.8833], ["O", 0.3766, 0.8485, 0.6702], ["Ga", 0.4502, 0.1158, 0.5817], ["Ga", 0.2122, 0.5551, 0.5771], ["O", 0.7481, 0.4322, 0.9504], ["O", 0.0295, 0.2437, 0.7342], ["O", 0.425, 0.5858, 0.6439], ["O", 0.8274, 0.3268, 0.565], ["Zr", 0.1519, 0.6206, 0.7439], ["O", 0.028, 0.4769, 0.4963], ["O", 0.8657, 0.3739, 0.4528], ["O", 0.0868, 0.024, 0.7208], ["O", 0.6306, 0.6296, 0.9837], ["O", 0.163, 0.4916, 0.9463], ["O", 0.3586, 0.3955, 0.8232], ["O", 0.7714, 0.4363, 0.7217], ["Ga", 0.5032, 0.2121, 0.8993], ["Ga", 0.3304, 0.8763, 0.7387], ["O", 0.4139, 0.1139, 0.6361], ["Ga", 0.3981, 0.2997, 0.7753], ["Zr", 0.9631, 0.4079, 0.7215], ["O", 0.1735, 0.2189, 0.6568], ["O", 0.5296, 0.0406, 0.8027], ["O", 0.8802, 0.9176, 0.7071], ["O", 0.9721, 0.1293, 0.8056], ["Ga", 0.9081, 0.9243, 0.5272], ["O", 0.1396, 0.4589, 0.7091], ["Zr", 0.6776, 0.6192, 0.517], ["Ga", 0.6587, 0.1706, 0.8099], ["Zr", 0.9115, 0.0886, 0.7385], ["Zr", 0.1672, 0.0783, 0.9148], ["O", 0.1941, 0.7947, 0.7303], ["Zr", 0.4152, 0.3573, 0.5225], ["O", 0.4958, 0.8109, 0.9568], ["Zr", 0.8623, 0.8969, 0.9169], ["Zr", 0.7249, 0.3625, 0.8951], ["O", 0.1034, 0.0931, 0.4644], ["O", 0.0771, 0.3717, 0.8206], ["O", 0.8895, 0.6551, 0.8302], ["O", 0.9944, 0.884, 0.7824], ["O", 0.2755, 0.2444, 0.4903], ["O", 0.8372, 0.5704, 0.5459], ["Ga", 0.7957, 0.6547, 0.8792], ["Zr", 0.6222, 0.9375, 0.7585], ["Ga", 0.1945, 0.8202, 0.5385], ["O", 0.5393, 0.2133, 0.9557], ["Ga", 0.6181, 0.0864, 0.5138], ["O", 0.3859, 0.8869, 0.4534], ["O", 0.9311, 0.74, 0.6293], ["O", 0.1806, 0.7283, 0.8897], ["O", 0.2582, 0.7197, 0.5839], ["Ga", 0.5421, 0.5465, 0.605], ["O", 0.929, 0.4964, 0.6651], ["O", 0.0761, 0.2991, 0.5617], ["Ga", 0.6791, 0.334, 0.5972], ["Ga", 0.8644, 0.8047, 0.8073], ["O", 0.7435, 0.2021, 0.4896], ["O", 0.9795, 0.0821, 0.5397], ["O", 0.4848, 0.8064, 0.7475], ["Ga", 0.8487, 0.1835, 0.5365], ["Zr", 0.5018, 0.5167, 0.8476], ["O", 0.2866, 0.1848, 0.7981], ["O", 0.2247, 0.981, 0.5419], ["O", 0.2414, 0.4347, 0.6203], ["O", 0.4505, 0.6448, 0.8864], ["O", 0.3405, 0.0368, 0.7212], ["O", 0.4033, 0.6389, 0.8107], ["O", 0.6949, 0.7872, 0.8903], ["Ga", 0.2219, 0.3006, 0.838], ["Ga", 0.7656, 0.5433, 0.6742], ["O", 0.1606, 0.2623, 0.8917], ["O", 0.0868, 0.7074, 0.9758], ["O", 0.6515, 0.1892, 0.8688], ["O", 0.891, 0.8622, 0.9867], ["O", 0.3428, 0.5792, 0.7296], ["Ga", 0.9649, 0.4377, 0.5498], ["O", 0.9218, 0.928, 0.4699], ["O", 0.5947, 0.0143, 0.6986], ["O", 0.7403, 0.9962, 0.9484], ["Ga", 0.0371, 0.8594, 0.7247], ["O", 0.1973, 0.6341, 0.6628], ["O", 0.6957, 0.524, 0.8671], ["O", 0.5184, 0.2001, 0.5363], ["O", 0.4061, 0.3843, 0.4538], ["O", 0.1593, 0.6405, 0.8076], ["O", 0.1328, 0.1424, 0.9844], ["O", 0.9806, 0.311, 0.9611], ["Ga", 0.6814, 0.4051, 0.7679], ["O", 0.749, 0.0697, 0.7743], ["O", 0.0447, 0.5622, 0.5843], ["Zr", 0.3021, 0.4657, 0.6794], ["Ga", 0.0262, 0.988, 0.8289], ["Zr", 0.3644, 0.0235, 0.8313], ["Ga", 0.1918, 0.2832, 0.6037], ["Ga", 0.4411, 0.0009, 0.6733], ["O", 0.0194, 0.52, 0.8854], ["O", 0.5311, 0.3985, 0.5777], ["O", 0.0273, 0.8098, 0.5451], ["O", 0.4217, 0.8789, 0.8687], ["O", 0.227, 0.7341, 0.4914], ["O", 0.5837, 0.6612, 0.5669], ["O", 0.5291, 0.3757, 0.888], ["O", 0.6773, 0.473, 0.6325], ["Zr", 0.2975, 0.7451, 0.846], ["Ga", 0.925, 0.6998, 0.5711], ["O", 0.1724, 0.0102, 0.8547], ["O", 0.9089, 0.7141, 0.9173], ["O", 0.7332, 0.766, 0.4864], ["O", 0.631, 0.6059, 0.4474], ["O", 0.0044, 0.6967, 0.7107], ["Zr", 0.1988, 0.1676, 0.713], ["Ga", 0.6868, 0.9253, 0.5805], ["O", 0.5642, 0.282, 0.7772], ["O", 0.8211, 0.1676, 0.694], ["O", 0.8923, 0.9127, 0.853], ["O", 0.7206, 0.8132, 0.7825], ["O", 0.7575, 0.0417, 0.544], ["O", 0.2958, 0.8829, 0.7988], ["Ga", 0.3237, 0.7259, 0.6383], ["Ga", 0.0496, 0.3756, 0.9137], ["Ga", 0.0776, 0.6427, 0.9226], ["O", 0.5543, 0.4748, 0.4969], ["O", 0.8037, 0.8221, 0.5606], ["Ga", 0.0286, 0.5477, 0.8265], ["O", 0.2669, 0.9792, 0.9529], ["O", 0.897, 0.3109, 0.8815], ["O", 0.3034, 0.2111, 0.5684], ["O", 0.6575, 0.1846, 0.6179], ["Ga", 0.9374, 0.2783, 0.8265], ["O", 0.0066, 0.0074, 0.9197], ["Ga", 0.7075, 0.0935, 0.6616], ["Ga", 0.4731, 0.6427, 0.7588], ["Zr", 0.158, 0.1355, 0.5247], ["O", 0.7383, 0.9422, 0.6352], ["Ga", 0.0304, 0.6288, 0.6547], ["O", 0.3628, 0.3635, 0.9807], ["Ga", 0.5308, 0.7889, 0.9015], ["O", 0.3366, 0.3149, 0.7214], ["O", 0.5824, 0.5314, 0.7827], ["O", 0.539, 0.9784, 0.5627], ["Ga", 0.8168, 0.8178, 0.6647], ["O", 0.782, 0.314, 0.804], ["O", 0.3062, 0.4817, 0.5398], ["O", 0.5786, 0.0312, 0.4638], ["O", 0.7217, 0.6961, 0.6832]]}, "structure_after_r2scan": {"lattice_angstrom": [[11.106, 0.0, 0.0], [0.0, 11.106, 0.0], [0.0, 0.0, 31.826]], "sites_fractional": [["Si", 0.0078, 0.0021, 0.4379], ["Ge", 0.2795, 0.2801, 0.4325], ["Si", 0.9758, 0.4667, 0.4449], ["Ge", 0.2717, 0.7791, 0.44], ["Si", 0.4859, 0.9747, 0.4293], ["Ge", 0.762, 0.2585, 0.434], ["Si", 0.5165, 0.4934, 0.4408], ["Ge", 0.7225, 0.7372, 0.43], ["Si", 0.1181, 0.379, 0.396], ["Ge", 0.3808, 0.1257, 0.3916], ["Si", 0.1242, 0.8751, 0.3945], ["Ge", 0.3821, 0.6225, 0.3995], ["Si", 0.621, 0.3722, 0.3927], ["Ge", 0.8836, 0.1202, 0.3929], ["Si", 0.6144, 0.8696, 0.3854], ["Ge", 0.8885, 0.6241, 0.3986], ["Si", 0.0043, 0.2504, 0.3496], ["Ge", 0.2453, 0.0014, 0.3494], ["Si", 0.0046, 0.7488, 0.3507], ["Ge", 0.2469, 0.5047, 0.3519], ["Si", 0.5039, 0.2496, 0.3482], ["Ge", 0.7482, 0.0011, 0.3486], ["Si", 0.4941, 0.7399, 0.3475], ["Ge", 0.752, 0.5021, 0.3513], ["Si", 0.1223, 0.125, 0.3053], ["Ge", 0.3778, 0.375, 0.3053], ["Si", 0.1223, 0.625, 0.3053], ["Ge", 0.3778, 0.875, 0.3053], ["Si", 0.6223, 0.125, 0.3053], ["Ge", 0.8778, 0.375, 0.3053], ["Si", 0.6223, 0.625, 0.3053], ["Ge", 0.8778, 0.875, 0.3053], ["Si", 0.0027, 0.0, 0.2617], ["Ge", 0.2472, 0.25, 0.2617], ["Si", 0.0027, 0.5, 0.2617], ["Ge", 0.2472, 0.75, 0.2617], ["Si", 0.5027, 0.0, 0.2617], ["Ge", 0.7472, 0.25, 0.2617], ["Si", 0.5027, 0.5, 0.2617], ["Ge", 0.7472, 0.75, 0.2617], ["Si", 0.1223, 0.375, 0.2181], ["Ge", 0.3778, 0.125, 0.2181], ["Si", 0.1223, 0.875, 0.2181], ["Ge", 0.3778, 0.625, 0.2181], ["Si", 0.6223, 0.375, 0.2181], ["Ge", 0.8778, 0.125, 0.2181], ["Si", 0.6223, 0.875, 0.2181], ["Ge", 0.8778, 0.625, 0.2181], ["Si", 0.0027, 0.25, 0.1745], ["Ge", 0.2472, 0.0, 0.1745], ["Si", 0.0027, 0.75, 0.1745], ["Ge", 0.2472, 0.5, 0.1745], ["Si", 0.5027, 0.25, 0.1745], ["Ge", 0.7472, 0.0, 0.1745], ["Si", 0.5027, 0.75, 0.1745], ["Ge", 0.7472, 0.5, 0.1745], ["Si", 0.1223, 0.125, 0.1309], ["Ge", 0.3778, 0.375, 0.1309], ["Si", 0.1223, 0.625, 0.1309], ["Ge", 0.3778, 0.875, 0.1309], ["Si", 0.6223, 0.125, 0.1309], ["Ge", 0.8778, 0.375, 0.1309], ["Si", 0.6223, 0.625, 0.1309], ["Ge", 0.8778, 0.875, 0.1309], ["Si", 0.997, 0.0087, 0.0881], ["Ge", 0.2538, 0.2447, 0.0869], ["Si", 0.0028, 0.4998, 0.0868], ["Ge", 0.2484, 0.749, 0.0855], ["Si", 0.5035, 0.0004, 0.0862], ["Ge", 0.7452, 0.2516, 0.0853], ["Si", 0.4955, 0.5051, 0.0859], ["Ge", 0.7496, 0.7453, 0.0879], ["Si", 0.127, 0.3729, 0.0458], ["Ge", 0.3893, 0.1276, 0.039], ["Si", 0.1166, 0.8822, 0.0473], ["Ge", 0.3765, 0.6291, 0.0369], ["Si", 0.6134, 0.3772, 0.0429], ["Ge", 0.8812, 0.134, 0.0397], ["Si", 0.6224, 0.8685, 0.0451], ["Ge", 0.8788, 0.6228, 0.042], ["Si", 0.028, 0.2452, 0.999], ["Ge", 0.2298, 0.0173, 0.0027], ["Si", 0.9874, 0.7723, 0.0049], ["Ge", 0.26, 0.4736, 0.997], ["Si", 0.4845, 0.2786, 0.9942], ["Ge", 0.7658, 0.9779, 0.0034], ["Si", 0.528, 0.7371, 0.9972], ["Ge", 0.7234, 0.5166, 0.0002], ["O", 0.9724, 0.5372, 0.7671], ["O", 0.3483, 0.132, 0.883], ["O", 0.3573, 0.852, 0.6693], ["Ga", 0.413, 0.1018, 0.5727], ["Ga", 0.1974, 0.5653, 0.5733], ["O", 0.748, 0.4464, 0.9504], ["O", 0.0137, 0.2524, 0.731], ["O", 0.4054, 0.5873, 0.6417], ["O", 0.8135, 0.3406, 0.5614], ["Zr", 0.1327, 0.6277, 0.7431], ["O", 0.0174, 0.4878, 0.4929], ["O", 0.8613, 0.3774, 0.4493], ["O", 0.0621, 0.0332, 0.7191], ["O", 0.6262, 0.6365, 0.982], ["O", 0.1886, 0.4958, 0.9477], ["O", 0.339, 0.4033, 0.8205], ["O", 0.7386, 0.4541, 0.7155], ["Ga", 0.4804, 0.2136, 0.8977], ["Ga", 0.3153, 0.8798, 0.7354], ["O", 0.4013, 0.1066, 0.6287], ["Ga", 0.3841, 0.3075, 0.774], ["Zr", 0.9295, 0.4157, 0.7248], ["O", 0.1696, 0.2394, 0.6563], ["O", 0.5031, 0.0298, 0.7961], ["O", 0.8545, 0.9288, 0.7084], ["O", 0.9529, 0.1333, 0.8045], ["Ga", 0.9009, 0.9344, 0.525], ["O", 0.1153, 0.4667, 0.7089], ["Zr", 0.6634, 0.6252, 0.5145], ["Ga", 0.6186, 0.1504, 0.8085], ["Zr", 0.8899, 0.1046, 0.7381], ["Zr", 0.1515, 0.0837, 0.9134], ["O", 0.175, 0.8029, 0.7296], ["Zr", 0.4012, 0.3645, 0.5196], ["O", 0.4799, 0.8114, 0.9573], ["Zr", 0.843, 0.9037, 0.9162], ["Zr", 0.6924, 0.363, 0.9003], ["O", 0.1005, 0.09, 0.4629], ["O", 0.0583, 0.3766, 0.8193], ["O", 0.8718, 0.6526, 0.8324], ["O", 0.9804, 0.8813, 0.7838], ["O", 0.2588, 0.2547, 0.4876], ["O", 0.8254, 0.5841, 0.5426], ["Ga", 0.7664, 0.6566, 0.8793], ["Zr", 0.6132, 0.9295, 0.7528], ["Ga", 0.1901, 0.8342, 0.538], ["O", 0.5529, 0.2357, 0.9503], ["Ga", 0.6054, 0.0956, 0.5107], ["O", 0.3849, 0.892, 0.4517], ["O", 0.9185, 0.7511, 0.6278], ["O", 0.1473, 0.7547, 0.8839], ["O", 0.2461, 0.7276, 0.5829], ["Ga", 0.5209, 0.5535, 0.6013], ["O", 0.9092, 0.5093, 0.6664], ["O", 0.0593, 0.3095, 0.5584], ["Ga", 0.6674, 0.3475, 0.5948], ["Ga", 0.8493, 0.8015, 0.8075], ["O", 0.7299, 0.2153, 0.4878], ["O", 0.9673, 0.093, 0.5363], ["O", 0.4694, 0.8074, 0.7447], ["Ga", 0.8354, 0.195, 0.5346], ["Zr", 0.4819, 0.5222, 0.8465], ["O", 0.2728, 0.1906, 0.7964], ["O", 0.2294, 0.9948, 0.5428], ["O", 0.221, 0.4473, 0.6171], ["O", 0.4215, 0.65, 0.8851], ["O", 0.3193, 0.0416, 0.7174], ["O", 0.3902, 0.6465, 0.8088], ["O", 0.6692, 0.7911, 0.8887], ["Ga", 0.2043, 0.3064, 0.8354], ["Ga", 0.7459, 0.5602, 0.6702], ["O", 0.152, 0.2705, 0.8899], ["O", 0.0731, 0.7103, 0.9708], ["O", 0.62, 0.1841, 0.8647], ["O", 0.8853, 0.8661, 0.9845], ["O", 0.3232, 0.583, 0.7271], ["Ga", 0.95, 0.4511, 0.5457], ["O", 0.9147, 0.93, 0.4679], ["O", 0.5764, 0.0191, 0.6951], ["O", 0.7271, 0.0006, 0.9496], ["Ga", 0.0169, 0.8704, 0.7257], ["O", 0.177, 0.6405, 0.6625], ["O", 0.6664, 0.527, 0.8683], ["O", 0.4873, 0.1956, 0.5301], ["O", 0.3982, 0.3864, 0.4509], ["O", 0.1472, 0.6392, 0.8073], ["O", 0.1293, 0.1455, 0.9821], ["O", 0.9845, 0.3146, 0.9571], ["Ga", 0.6659, 0.4061, 0.7634], ["O", 0.7256, 0.0713, 0.7736], ["O", 0.0305, 0.5732, 0.5798], ["Zr", 0.2735, 0.4668, 0.6778], ["Ga", 0.004, 0.992, 0.8291], ["Zr", 0.3423, 0.025, 0.8295], ["Ga", 0.173, 0.2955, 0.601], ["Ga", 0.4218, 0.0056, 0.67], ["O", 0.0245, 0.5233, 0.8869], ["O", 0.5177, 0.4038, 0.5738], ["O", 0.0223, 0.8245, 0.5444], ["O", 0.4013, 0.8842, 0.8675], ["O", 0.2233, 0.7467, 0.4914], ["O", 0.5659, 0.6678, 0.5636], ["O", 0.5021, 0.3765, 0.885], ["O", 0.6622, 0.4895, 0.6275], ["Zr", 0.2787, 0.7491, 0.8442], ["Ga", 0.9165, 0.7117, 0.5689], ["O", 0.1536, 0.0214, 0.8516], ["O", 0.8828, 0.7184, 0.9156], ["O", 0.7176, 0.7721, 0.4847], ["O", 0.6291, 0.605, 0.4447], ["O", 0.9846, 0.7102, 0.7104], ["Zr", 0.1801, 0.1764, 0.712], ["Ga", 0.6759, 0.9365, 0.5773], ["O", 0.5526, 0.2829, 0.7777], ["O", 0.7977, 0.179, 0.6939], ["O", 0.8688, 0.9153, 0.8518], ["O", 0.7087, 0.809, 0.7801], ["O", 0.7438, 0.0549, 0.5419], ["O", 0.28, 0.8838, 0.797], ["Ga", 0.3062, 0.727, 0.638], ["Ga", 0.0818, 0.3971, 0.9203], ["Ga", 0.0482, 0.6678, 0.9168], ["O", 0.5398, 0.4817, 0.494], ["O", 0.7969, 0.8356, 0.5583], ["Ga", 0.0139, 0.5493, 0.8266], ["O", 0.2509, 0.9792, 0.9491], ["O", 0.8378, 0.3208, 0.8702], ["O", 0.2825, 0.2211, 0.566], ["O", 0.6527, 0.1995, 0.6161], ["Ga", 0.9157, 0.286, 0.8222], ["O", 0.9886, 0.0134, 0.9159], ["Ga", 0.6891, 0.1041, 0.6595], ["Ga", 0.454, 0.6425, 0.7565], ["Zr", 0.1458, 0.1448, 0.5223], ["O", 0.7287, 0.957, 0.632], ["Ga", 0.0105, 0.6396, 0.6562], ["O", 0.3724, 0.3634, 0.9804], ["Ga", 0.5056, 0.7922, 0.9016], ["O", 0.3202, 0.3205, 0.7208], ["O", 0.5612, 0.527, 0.7805], ["O", 0.5273, 0.9787, 0.5572], ["Ga", 0.8035, 0.8333, 0.6622], ["O", 0.8156, 0.3343, 0.7774], ["O", 0.2921, 0.49, 0.5366], ["O", 0.5829, 0.0318, 0.4604], ["O", 0.7021, 0.7141, 0.678]]}, "definitions": "The barrier for holes is the channel's valence edge less the insulator's, and that for electrons is the insulator's conduction edge less the channel's. By our own rule, the glass's valence edge passes over one filled level for every 20 anions, which in oxides usually puts it 0.2 to 0.7 eV under the highest, and with nitrogen can put it further. Its conduction edge passes over up to as many empty levels that are spread over fewer than ten atoms.", "run_times": ["r²SCAN and HSE06 on the channel's crystal in our DFT code (8 atoms): 40 s on 16 vCPUs (AMD EPYC).", "melt, quench and vibrations of the glass with PET-MAD, 6 runs (114 atoms): 2,698 to 2,878 s each on 4 vCPUs (AMD EPYC).", "r²SCAN relaxation of the glass in our DFT code, 6 runs (114 atoms): 90 to 799 s each on 16 vCPUs (AMD EPYC, Intel Xeon).", "levels of the glass in our DFT code, once with HSE06 and twice with dielectric-dependent PBE0, 6 runs (114 atoms): 331 to 737 s each on 16 vCPUs (AMD EPYC, Intel Xeon).", "melt and quench of the insulator on the channel with PET-MAD, 10 runs (234 atoms): 567 to 1,895 s each on 16 vCPUs (AMD EPYC, Intel Xeon).", "r²SCAN relaxation of the stack in our DFT code, 10 runs (234 atoms): 192 to 369 s each on 16 vCPUs (AMD EPYC, Intel Xeon)."]}